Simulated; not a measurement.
{"formula": "Ag5NpCl12", "space_group": "P-1", "property": "orbital make-up of the electronic states", "method": {"name": "r²SCAN+rVV10, with Löwdin's projections of the states", "program": "our DFT code", "known_error": "In our tests on 61 crystals, our DFT code and VASP agreed within 0.05 eV on a centre and 1 point on a share nine times in ten, but another choice of orbitals often changes a share by 10 to 60% of itself, and typically moves a centre by 0.1 eV, or by 0.3 for an early metal's d and 0.7 for a metal's p."}, "notes": ["Our DFT code projects the states on free atoms' orbitals, made orthogonal by Löwdin's method, and our own script averages over energy, so counts and shares are approximate.", "A shell's centre is the mean energy of the middle 80% of its filled states, over all its element's atoms, and its marks are the means around their 10% and 90% points. Its count includes its share of the bonds, so a formally empty shell has one too.", "Energies are from the valence-band top, and states are counted down to −12 eV, or −17 for Np 6d and Cl 3p. A shell may have gaps between its marks, so its centre is a mean and needn't be a level. Weight in a distant band can pull a mark far out, and the centre too.", "In reality the 5f states of Np are much changed by spin–orbit coupling and by correlation, which are left out, so their figures are only a rough guide.", "The shares of the highest filled and the lowest empty state are means over any states that are degenerate with them. Those within 0.3 eV can differ, since a flatter band nearby can outweigh that state.", "The rest of the states lies in shells that aren't named, such as most elements' outer s, or in no orbital, as between the atoms. Most metals' empty p shells aren't projected on, so their neighbours' counts and shares take in part of that weight.", "The d shell of Np is wide enough to take in part of the neighbours' states, so its weight in the filled states can be too high.", "The remaining notes are on the crystal's structure and ground state.", "A partly filled 5f shell has several states in r²SCAN, and a calculation can end in one that is up to 0.1 eV per atom above the lowest, with another gap and another ranking of the magnetic orders.", "The ground state's moments on neptunium are the spins alone, without the orbital moments that spin–orbit coupling brings. The real moments on neptunium, and their order, may be quite different, or they may vanish.", "r²SCAN puts the filled 5f levels of neptunium too high and the empty ones too low, so the real gap may be much wider than r²SCAN's, as it was by 1.5 to 2 eV in our tests of three dioxides.", "r²SCAN+rVV10 can choose the wrong magnetic order, or give one to a crystal that really has none."], "caution": "The crystal's structure or ground state is in some doubt; see the notes after the results.", "values": {"filled_shells": {"Ag 4d": {"electrons_per_atom": 9.7, "centre_eV": -2.77, "lower_mark_eV": -4.5, "upper_mark_eV": -0.8}, "Np 6d": {"electrons_per_atom": 2.1, "centre_eV": null, "lower_mark_eV": null, "upper_mark_eV": -2.5}, "Np 5f": {"electrons_per_atom": 3.9, "centre_eV": -1.03, "lower_mark_eV": -2.7, "upper_mark_eV": -0.2}, "Cl 3p": {"electrons_per_atom": 5.4, "centre_eV": -2.72, "lower_mark_eV": -4.4, "upper_mark_eV": -0.7}}, "shares_within_0.3_eV_of_the_valence_band_top_percent": {"Cl 3p": 51, "Ag 4d": 35, "Np 5f": 12, "the rest": 1}, "shares_within_0.3_eV_of_the_conduction_band_bottom_percent": {"Cl 3p": 61, "Ag 4d": 36, "Np 5f": 1, "the rest": 2}, "shares_of_the_highest_filled_state_percent": {"Cl 3p": 41, "Ag 4d": 30, "Np 5f": 28, "the rest": 1}, "shares_of_the_lowest_empty_state_percent": {"Cl 3p": 59, "Ag 4d": 36, "Np 5f": 2, "the rest": 3}}, "structure": {"cell": {"a": 6.489, "b": 6.49, "c": 11.966, "alpha": 77.5, "beta": 87.56, "gamma": 64.44}, "sites": [["Ag", "1a", 0, 0, 0], ["Ag", "2i", 0.3367, 0.8376, 0.4993], ["Ag", "2i", 0.3345, 0.3325, 0.0003], ["Np", "1g", 0, 0.5, 0.5], ["Cl", "2i", 0.016, 0.7667, 0.632], ["Cl", "2i", 0.0313, 0.3433, 0.8776], ["Cl", "2i", 0.3239, 0.1314, 0.6324], ["Cl", "2i", 0.3114, 0.5589, 0.368], ["Cl", "2i", 0.3014, -0.0095, 0.1248], ["Cl", "2i", 0.3657, 0.6755, 0.8754]], "relaxed_in": "r²SCAN+rVV10", "starting_structure": "a calculated one from the Alexandria database"}, "ground_state": {"method": "r²SCAN+rVV10", "program": "our DFT code", "energy_above_hull_meV_per_atom": 24, "magnetic_order": "ferrimagnetic"}, "notes_on_the_results": {"notes": ["Part of Np 6d lies far down, among the s bands, which pull its lower mark down to −15.1 eV, and can pull its centre too, which comes out at −5.80 eV, so neither is given as a value.", "The remaining notes are on the crystal's structure and ground state.", "The crystal's relaxation moved far from the starting structure.", "A further run with spin–orbit coupling ended with markedly other moments than the ground state's, which may or may not be the coupling's doing."]}, "run_times": {"this_property": ["Our DFT code, r²SCAN+rVV10 single point with density of states (18 atoms, 75 k-points, 500-point k-mesh for the density of states, spin-polarised): 5.0 min on 16 vCPUs (Intel Xeon)."]}}